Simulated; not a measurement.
{"property": "binding of a point defect to a dislocation", "host": "SiC", "host_structure": "4H", "dislocation": "basal 30° Shockley partial", "burgers_vector": "1/3⟨1-100⟩, 1.78 Å long", "line": "⟨11-20⟩", "glide_plane": "(0001)", "core": "Si core", "form": "glide set, with its core atoms paired along the line", "defect": "Sn in place of Si", "series": ["Substitutes for Si, and its vacancy, at the basal 30° Shockley partial (Si core) in 4H-SiC, by defect", "Sn in place of Si at the dislocations of 4H-SiC, by dislocation"], "definition": "The defect's energy in the perfect crystal less that at its best place found at the core, each over the same cell without it, so that a positive value means attraction. The defect is defined by the atoms added and removed, and may take any shape. The main value has the Fermi level at the middle of each method's own gap, and on each side the charge that HSE06 makes stable there, among those found. The cores' own bands keep their filling.", "cell": "A periodic cell of 896 atoms, 12.3 Å long along the line, has two straight dislocations of opposite sign, joined by a ribbon of single Shockley stacking fault. Each lies 17 Å from the nearest other, and the cell was strained to cancel its mean stress, except along the line. The two cores are chemically unlike. One dislocation takes the defect.", "method": "Plane-wave PAW DFT in our DFT code, at 0 K, with no vibrations or spin–orbit coupling. Every run has a cutoff of 330 eV (the middle of its fade, and below the program's default for many elements) and Gaussian smearing of 0.01 eV. r²SCAN relaxed the structures, at its own lattice. The values in HSE06 and a dielectric-dependent r²SCAN hybrid (15.1% exact exchange, which is 1/ε∞ in r²SCAN) are single points on those. Each supercell's energy follows our DFT code's search for lower electronic states, magnetic ones included. The reference is a perfect supercell of 896 atoms with the same length along the line. Forces are under 0.02 eV/Å, at the k-point (¼, ¼, ¼). Charged cells have Kumagai and Oba's correction, with r²SCAN's static permittivity (a mean of 10.0), and the two cells are aligned by the potential at the atoms farthest from the cores. A charge counts only where our own test finds its carriers bound to the defect, and not spread through the cell or along a core. A carrier that only a hybrid's own relaxation would trap is missed.", "search": "At the core the learned potential PET-MAD made 62 relaxations, from unlike sites and from random leaps. At each charge of the main search another learned potential relaxed 40 starts. DFT relaxed 19 structures: the lowest of those and some sites picked for their strain or bonding, and at other charges its own lowest and some with a bond opened. The perfect crystal was searched likewise, with 6 in DFT.", "known_errors": "This kind of calculation missed its small check against measurements. In Si, r²SCAN binds neutral O 44% and neutral B 90% more strongly than measured, and neutral Au 53% more weakly, though measurements average over sites. A weaker check of sites, mostly against images of nitride alloys, passed with 9 of 10: in eight cases in GaN, AlN and diamond (four from one experiment) r²SCAN puts the solute on the observed side of the core, as its size alone would, and in GaN it picks the dislocation that gathers more Al, but not the one that gathers more Mg. Binding energies in other hosts, and the charge levels, are unchecked. In 15 repeats, a cell with 1.8 times the atoms changed r²SCAN's binding by 0.025 eV (3%) on average, and by up to 0.08 eV (20%) for a charged dopant in GaAs. In 5, a longer line changed it by 0.016 eV (1%) on average. In 29 random cases, two searches from different seeds, one twice as wide and neither with exchanges of atoms, gave main values within 0.05 eV in 25. For a vacancy and an interstitial in SiC they differed by 0.6 and 0.7 eV (19 and 66%). In 6 cases the energy at some charge differed by over 0.1 eV, so the other charges and the levels are less sure. On 67 bindings in 14 semiconductors, r²SCAN in VASP differed by 0.024 eV (2%) on average, and at most by 0.18 eV (43%), for Cu in InP. That leaves out five in which VASP ended in another spin state, and those in which it gave no value. In 58 tests of r²SCAN, PBEsol and RPBE on small cells, these settings gave forces within 0.5% of those at 600 eV with the default cores.", "charge": {"at_the_core": 0, "in_the_perfect_crystal": 0}, "binding_energy_eV": {"r²SCAN": 0.62, "HSE06": 0.6, "dielectric-dependent r²SCAN hybrid": 0.63}, "agreement": "All find attraction. They span 0.03 eV, or 5% of their mean size.", "by_charge": {"+2": {"r²SCAN at the core": "4 C at 2.10–2.13 Å, 0.0 μB, but not stable while the clean core is neutral, so the core itself may hold these carriers", "r²SCAN in the perfect crystal": "leaves holes in a band"}, "+1": {"r²SCAN at the core": "4 C at 2.10–2.13 Å, 1.0 μB, but not stable while the clean core is neutral, so the core itself may hold these carriers", "r²SCAN in the perfect crystal": "not calculated"}, "0": {"r²SCAN at the core": "4 C at 2.11–2.13 Å, 0.0 μB", "r²SCAN in the perfect crystal": "4 C at 2.09 Å, 0.0 μB", "binding_eV": {"r²SCAN": 0.62, "HSE06": 0.6}}, "−2": {"r²SCAN at the core": "leaves electrons in a band", "r²SCAN in the perfect crystal": "leaves electrons in a band"}}, "charge_levels": {"about": "Transitions between the charges that count, in eV above the perfect crystal's valence edge, so with no shallow, hydrogen-like ones. HSE06 has only the charges that r²SCAN makes stable in or near its gap, at the core or in the crystal. The core's are given only within the window in which the clean core stays neutral, as judged by the clean array's bands and by opening a bond to trap two carriers.", "r²SCAN": {"crystal's_gap": 2.61, "in_the_perfect_crystal": "none found", "window": [0.44, 2.44], "at_the_core": "none found", "binding_eV_with_the_Fermi_level_at_the_window's_ends": [0.62, 0.62]}, "HSE06": {"crystal's_gap": 3.14, "in_the_perfect_crystal": "none found", "window": [0.72, 2.96], "at_the_core": "none found", "binding_eV_with_the_Fermi_level_at_the_window's_ends": [0.6, 0.6]}}, "by_place": {"about": "r²SCAN's binding at each unlike place that it relaxed, with the charge 0 there and in the perfect crystal. The crystal has hexagonal and cubic sites, and the reference is the lower, so a place of the other sort includes their difference.", "columns": ["x from the core's middle (Å)", "y", "the clean site's volume (% over the crystal's)", "nearest atoms", "binding (eV)"], "rows": [[1.4, -2.2, 4.3, "4 C at 2.11–2.13 Å", 0.62], [1.4, -2.2, 3.8, "4 C at 2.11–2.13 Å", 0.62], [-1.3, -2.2, 3.3, "4 C at 2.09–2.14 Å", 0.49], [11.6, 7.8, -0.7, "4 C at 2.09 Å", 0.04, "between the dislocations"], [0.0, 0.4, 11.6, "3 C + 1 Si at 2.06–2.53 Å", -0.23], [1.0, 2.9, -4.7, "4 C at 2.06–2.09 Å", -0.55]]}, "structures_in_r²SCAN": {"about": "Of the main states. Atoms are given in Å from the guest, with z along the line, and at the core y normal to (0001). The crystal's nearest neighbours are 1.89 Å apart. A Löwdin charge depends on its basis, and suits only a comparison of the two places.", "clean_core": {"period_ang": 6.16, "in_6.16_ang_of_line": {"rings_of_3_4_5_or_7_atoms": {"5": 3}, "atoms_without_their_four_usual_neighbours": {"Si bonded to 3 C and 1 Si": 2}}, "shortest_and_longest_bonds_ang": {"Si–C": [1.83, 1.99], "Si–Si": [2.36, 2.36]}, "least_and_greatest_bond_angle_deg": [91, 124]}, "at_the_core": {"ang_from_the_core's_middle": 2.7, "side": "away from the extra half-plane (stretched)", "clean_site's_Voronoi_volume_percent_over_the_crystal's": 4.3, "clean_site's_neighbours": {"C": 4}, "electron's_potential_energy_at_the_clean_site_over_the_far_atoms'_eV": -0.22, "nearest_atoms": "4 C at 2.11–2.13 Å", "ang_off_its_site": 0.04, "host_atoms_that_moved_over_0.3_bonds": 0, "Lowdin_charge_e": 1.13, "moment_added_to_the_cell_muB": 0.0, "atoms": ["Sn 0.00 0.00 0.00", "C 1.04 -0.74 -1.68", "C 0.21 2.07 0.33", "C 1.06 -0.71 1.69", "C -1.99 -0.66 -0.37", "Si 1.14 2.54 -1.22", "Si -2.83 0.00 1.13", "Si 0.08 -0.03 -3.12", "Si 0.09 -0.02 3.12", "Si 0.93 -2.58 1.50", "Si -1.84 -2.55 -0.26", "Si 2.79 -0.06 -1.47", "C -0.01 -3.16 -0.10", "Si 0.93 -2.60 -1.63", "Si -1.41 2.75 0.94", "Si 2.81 -0.05 1.66", "C -1.77 -0.58 2.73", "C 0.29 1.84 -2.75", "Si 1.18 2.53 1.87"]}, "in_the_perfect_crystal": {"nearest_atoms": "4 C at 2.09 Å", "ang_off_its_site": 0.0, "host_atoms_that_moved_over_0.3_bonds": 0, "Lowdin_charge_e": 1.09, "moment_added_to_the_cell_muB": 0.0, "relaxation_volume_from_the_cell's_pressure_ang3": 9.6, "atoms": ["Sn 0.00 0.00 0.00", "C -0.99 -0.70 -1.70", "C -0.99 -0.70 1.70", "C 1.97 -0.70 0.00", "C 0.00 2.09 0.00", "Si -0.02 -0.01 -3.12", "Si -0.02 -0.01 3.12", "Si 2.71 -0.01 -1.55", "Si 2.71 -0.01 1.55", "Si -2.70 -0.01 -1.57", "Si -2.70 -0.01 1.57", "Si 1.80 2.56 0.00", "Si -0.90 2.57 -1.56", "Si -0.90 2.57 1.56", "Si 1.81 -2.56 0.00", "Si -0.91 -2.56 1.57", "Si -0.91 -2.56 -1.57"]}}, "run_times": ["r²SCAN relaxation of the host alone in the dipole's cell, with a search for lower electronic states, in our DFT code (896 atoms): 552 s on 32 vCPUs (AMD EPYC).", "a search of a defect's sites and shapes, with the learned potential PET-MAD, 2 runs (896 atoms): 221 to 229 s each on 16 vCPUs (AMD EPYC).", "r²SCAN relaxation of the defect in the dipole's cell, with a search for lower electronic states, in our DFT code, 19 runs (896 atoms): 32 to 91 s each on one H100.", "relaxations with a learned potential, and not DFT, 7 runs (896 atoms): 6 to 13 s each on one shared H100.", "r²SCAN relaxation of the host after the guest has left, in the dipole's cell, with a search for lower electronic states, in our DFT code (896 atoms): 39 s on one H100.", "HSE06 single point of the defect in the dipole's cell, with a search for lower electronic states, in our DFT code, 3 runs (896 atoms): 63 to 68 s each on one H100.", "HSE06 single point of the host alone in the dipole's cell, with a search for lower electronic states, in our DFT code (896 atoms): 57 s on one H200.", "r²SCAN relaxation of carriers that the clean core traps, in the dipole's cell, with a search for lower electronic states, in our DFT code, 2 runs (896 atoms): 548 to 551 s each on 32 vCPUs (AMD EPYC).", "HSE06 single point of carriers that the clean core traps, in the dipole's cell, with a search for lower electronic states, in our DFT code (896 atoms): 56 s on one H200.", "dielectric-dependent r²SCAN hybrid single point of the defect in the dipole's cell, with a search for lower electronic states, in our DFT code (896 atoms): 90 s on one H100.", "dielectric-dependent r²SCAN hybrid single point of the host alone in the dipole's cell, with a search for lower electronic states, in our DFT code (896 atoms): 78 s on one H200.", "r²SCAN relaxation of the host alone in the perfect supercell, with a search for lower electronic states, in our DFT code (896 atoms): 455 s on 32 vCPUs (AMD EPYC).", "r²SCAN relaxation of the defect in the perfect supercell, with a search for lower electronic states, in our DFT code, 6 runs (896 atoms): 32 to 41 s each on one H100.", "HSE06 single point of the defect in the perfect supercell, with a search for lower electronic states, in our DFT code (896 atoms): 72 s on one H100.", "HSE06 single point of the host alone in the perfect supercell, with a search for lower electronic states, in our DFT code (896 atoms): 61 s on one H200.", "dielectric-dependent r²SCAN hybrid single point of the defect in the perfect supercell, with a search for lower electronic states, in our DFT code (896 atoms): 118 s on one H100.", "dielectric-dependent r²SCAN hybrid single point of the host alone in the perfect supercell, with a search for lower electronic states, in our DFT code (896 atoms): 88 s on one H100."]}